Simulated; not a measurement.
{"formula": "Au2ZnSb", "space_group": "R-3m", "property": "plasma frequency and Fermi velocity", "method": {"name": "r²SCAN", "program": "The DFT code and BoltzTraP2 26.3.1", "known_error": "In our tests on 28 metals, its plasma frequencies missed the measured ones by 13% in the median and were mostly too high, most of all in the magnets Fe and FeSn, at 1.7 and 2.6 times the measured."}, "notes": ["BoltzTraP2 interpolated the bands from 786 irreducible k-points. The sums over the Fermi surface are at 300 K, without spin–orbit coupling. The plasma frequency is Drude's, unscreened. All electrons are taken to have one mean free path λ, which isn't calculated. Correlations that make electrons heavier are left out."], "values": {"plasma_frequency_eV": 8.05, "rms_fermi_velocity_1e5_m_per_s": 11.2, "resistivity_times_mean_free_path_1e-16_ohm_m2": 8.83, "lowest_plasma_frequency_eV": 7.58, "highest_plasma_frequency_eV": 8.91, "resistivity_times_mean_free_path_along_best_axis_1e-16_ohm_m2": 7.36, "resistivity_times_mean_free_path_along_worst_axis_1e-16_ohm_m2": 9.81}, "structure": {"cell": {"a": 4.158, "c": 16.152}, "sites": [["Au", "6c", 0, 0, 0.267], ["Zn", "3a", 0, 0, 0], ["Sb", "3b", 0, 0, 0.5]], "relaxed_in": "r²SCAN", "starting_structure": "a calculated one from the Alexandria database"}, "ground_state": {"method": "r²SCAN", "program": "dft", "energy_above_hull_meV_per_atom": 117, "magnetic_order": "none"}, "notes_on_the_results": {"notes": ["The plasma frequency is 7.58 eV in the ab plane and 8.91 along c, with a root mean square of 8.05. On their own k-mesh, these sums have 0.40 states per eV and atom at the Fermi level.", "The resistivity times λ is 9.81 × 10⁻¹⁶ Ω m² in the ab plane and 7.36 along c, with a harmonic mean of 8.83."]}, "run_times": {"this_property": ["r²SCAN single point with band energies, 4 runs (4 atoms, 675 k-points): from 13 s (bands at 133 k-points) to 18 s (bands at 320 k-points) on 4 vCPUs (Intel Xeon), summing to 63 s.", "r²SCAN single point with band energies (4 atoms, 675 k-points, bands at 786 k-points): 9 s on 16 vCPUs (Intel Xeon).", "BoltzTraP2, band interpolation and Boltzmann transport, 3 runs (4 atoms, 5 bands): from 8 s (264 irreducible k-points) to 10 s (786 irreducible k-points) on 4 vCPUs (AMD EPYC), summing to 27 s.", "Together these used 8.4 vCPU-minutes."]}}